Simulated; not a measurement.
{"formula": "V7Co", "space_group": "I4/mmm", "property": "orbital make-up of the electronic states", "method": {"name": "r²SCAN, with Löwdin's projections of the states", "program": "our DFT code", "known_error": "In our tests on 61 crystals, our DFT code and VASP agreed within 0.05 eV on a centre and 1 point on a share nine times in ten, but another choice of orbitals often changes a share by 10 to 60% of itself, and typically moves a centre by 0.1 eV, or by 0.3 for an early metal's d and 0.7 for a metal's p."}, "notes": ["Our DFT code projects the states on free atoms' orbitals, made orthogonal by Löwdin's method, and our own script averages over energy, so counts and shares are approximate.", "A shell's centre is the mean energy of the middle 80% of its filled states, over all its element's atoms, and its marks are the means around their 10% and 90% points. Its count includes its share of the bonds, so a formally empty shell has one too.", "Energies are from the Fermi level, and states are counted down to −12 eV, or −17 for V 3d. A shell may have gaps between its marks, so its centre is a mean and needn't be a level. Weight in a distant band can pull a mark far out, and the centre too.", "Densities of states are of both spins, and are converged to about 5%, except beside narrow peaks and in dips. Those at the Fermi level are averaged over about 0.1 eV, so beside a steep edge they take in its tail.", "The rest of the states lies in shells that aren't named, such as most elements' outer s, or in no orbital, as between the atoms. Most metals' empty p shells aren't projected on, so their neighbours' counts and shares take in part of that weight.", "The remaining notes are on the crystal's structure and ground state.", "r²SCAN puts the magnetic metals Cr, Fe and Co too low in energy beside many of their compounds, so one that has been made can seem unstable, most of all where that element is among its competing phases.", "r²SCAN can give a metal moments that are too large, or that the real one lacks, and can choose the wrong order."], "structure": {"cell": {"a": 4.159, "c": 11.807}, "sites": [["V", "2a", 0, 0, 0], ["V", "4e", 0, 0, 0.2459], ["V", "8g", 0, 0.5, 0.1237], ["Co", "2b", 0, 0, 0.5]], "relaxed_in": "r²SCAN", "starting_structure": "a calculated one from the Alexandria database"}, "values": {"filled_shells": {"V 3d": {"electrons_per_atom": 4.0, "centre_eV": -1.5, "lower_mark_eV": -3.2, "upper_mark_eV": -0.3}, "Co 3d": {"electrons_per_atom": 7.8, "centre_eV": -2.44, "lower_mark_eV": -3.5, "upper_mark_eV": -1.0}}, "states_at_the_fermi_level_per_eV_per_atom": 0.91, "mean_states_per_eV_per_atom_in_ranges_from_the_fermi_level": {"−1.5 to 0 eV": 1.55, "−0.3 to 0 eV": 1.22, "0 to 0.3 eV": 0.73, "0 to 1.5 eV": 0.93}, "shares_at_the_fermi_level_percent": {"V 3d": 79, "Co 3d": 6, "the rest": 14}, "states_at_the_fermi_level_per_eV_per_atom_of_its_element": {"V 3d": 0.83, "Co 3d": 0.47}}, "ground_state": {"method": "r²SCAN", "program": "our DFT code", "energy_above_hull_meV_per_atom": 12, "magnetic_order": "ferrimagnetic"}, "notes_on_the_results": {"notes": ["Within 1.5 eV of the Fermi level the density of states, per eV and atom and averaged over about 0.1 eV, is highest (1.89) at −0.50 eV. Within 1.5 eV of the Fermi level it is lowest (0.70) at +0.25 eV."]}, "run_times": {"this_property": ["Our DFT code, r²SCAN single point with density of states (8 atoms, 9×9×9 k-mesh, 17×17×17 k-mesh for the density of states, spin-polarised): 41 s on 16 vCPUs (AMD EPYC)."]}}